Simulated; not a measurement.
{"formula": "BiNbO4", "space_group": "P-1", "property": "point defect", "of": {"defect": "F on O's site", "site": ["O", "2i", 0.4599, 0.1701, 0.8612]}, "method": {"name": "HSE06 supercell at one k-point, with the atoms held where r²SCAN left them after a search in PBEsol, and corrected for its size", "program": "VASP 6.6.1, with our DFT code for the band gap and the permittivities, and pydefect 0.10.1 for the correction", "known_error": "Twenty donors' levels were 0.13 eV from measured ones on average, but the eight deeper than 0.1 eV were 0.3 off and the worst 1.2."}, "notes": ["Only the nearest neighbours are listed, so longer bonds may be left out.", "In such a compound of Bi and Nb, HSE06's gap may be too wide as well as too narrow, and the levels' depths err with it.", "The remaining notes are on the crystal's structure and ground state.", "A real form can lie above another if it is made at high pressure or temperature. DFT can also misrank two forms, as r²SCAN puts rutile above anatase, and hcp Co above bcc.", "With spin–orbit coupling a gap in r²SCAN is usually too narrow, so it needn't be nearer the real one than the gap without."], "caution": "Some of these results are doubtful; see the notes after them.", "values": {"host_band_gap_eV": 3.84, "stable_charges": [1, 0], "further_charges_may_be_stable": true, "transition_levels": [{"charges": "+1/0", "above_valence_band_eV": 3.23, "below_conduction_band_eV": 0.62}]}, "structure": {"cell": {"a": 5.543, "b": 7.651, "c": 7.973, "alpha": 77.79, "beta": 89.74, "gamma": 92.86}, "sites": [["Bi", "2i", 0.2169, 0.1667, 0.1264], ["Bi", "2i", 0.2651, 0.1219, 0.6282], ["Nb", "2i", 0.255, 0.6747, 0.1779], ["Nb", "2i", 0.2768, 0.6554, 0.6783], ["O", "2i", 0.0386, 0.8442, 0.6472], ["O", "2i", 0.0626, 0.4534, 0.7177], ["O", "2i", 0.0586, 0.894, 0.1765], ["O", "2i", 0.2011, 0.6704, 0.9515], ["O", "2i", 0.3434, 0.6808, 0.4472], ["O", "2i", 0.4209, 0.448, 0.2286], ["O", "2i", 0.4599, 0.1701, 0.8612], ["O", "2i", 0.4943, 0.104, 0.3219]], "relaxed_in": "r²SCAN", "starting_structure": "a measured one from the Crystallography Open Database"}, "ground_state": {"method": "r²SCAN", "program": "our DFT code", "energy_above_hull_meV_per_atom": 8, "magnetic_order": "none"}, "notes_on_the_results": {"notes": ["Charges from +1 to −1 were calculated, in a supercell of 72 atoms whose images lie 9.7 Å apart. There, at one mean-value k-point, away from Γ, VASP relaxed twelve defect structures with PBEsol, and then, with r²SCAN, the best at each charge that the defect held. A relaxation stops, often at its first step in the second functional, once it is predicted to gain under 4 meV more in the first or 8 meV in the second, and that gain is counted. One that runs out of steps may have up to 50 meV left. The size correction (after Kumagai and Oba) uses a static permittivity of 23 to 68 by axis. Of three sites it is on the one that is lowest at a charge of +1, by 0.11 and 0.31 eV in PBEsol. Its other charges were started only there, and on another site its levels may differ. Of the eight sites that O has, only three were calculated.", "VASP then ran HSE06 on two of the defect's structures and on the perfect cell, with the atoms held. Those are the states that were stable in r²SCAN or might become so, and the hybrid hasn't tested any other charge. The valence-band top is the perfect cell's highest level, moved by r²SCAN's step from its k-point to the true top, and the gap of 3.8 eV is HSE06's by our DFT code. These values leave out spin–orbit coupling, which narrows the ground state's gap by 0.11 eV.", "As the Fermi level rises through the gap, the defect's charge goes from +1 to 0. (+1/0) lies 3.23 eV above the valence-band top and 0.62 eV below the conduction-band bottom. No negative state was found to be stable in the gap (but no starting structure put a second electron into the first one's distortion).", "Counting from the valence-band top, the study from r²SCAN's energies, in the same gap, has (+1/0) at 3.31 eV. That study's energy at a charge of 0 isn't plain r²SCAN's, whose self-interaction tends to spread a carrier. The trapped electron's energy is taken from its orbital, as calculated in the same structure without that carrier.", "At a charge of +1, it has 1 Nb at 2.11 Å and 2 Bi at 2.47 to 2.55 Å, where O had 1 Nb at 1.91 Å and 2 Bi at 2.24 to 2.50 Å. At a charge of 0, with one unpaired electron and 70% of the atoms' spin on one Nb, it has 1 Nb at 2.14 Å and 2 Bi at 2.43 to 2.53 Å, where O had 1 Nb at 1.91 Å and 2 Bi at 2.24 to 2.50 Å.", "With self-interaction taken out, the study in r²SCAN traps an electron 0.53 eV from the conduction-band bottom, at a charge of 0. Methods can differ by half an eV or more on such a carrier, even on one structure.", "At a charge of −1 the extra electrons spread widely from each of the search's usual starting structures that settled in PBEsol, whose conduction band lies too low. So four distorted starting structures were relaxed again at a k-point where that band lies 0.11 eV higher. None gave a settled structure with those electrons localised in the gap. A DX centre isn't ruled out.", "The remaining notes are on the crystal's structure and ground state.", "The crystal lies 8 meV per atom above another structure of this formula, a measured one (COD 1532718) in space group Pnna.", "Without spin–orbit coupling, a wide gap in r²SCAN of an oxide of Bi is typically within about 10% of the measured edge of absorption."]}, "run_times": {"this_property": ["Our DFT code, r²SCAN single point (24 atoms, 30 k-points): 16 s on 4 vCPUs (AMD EPYC).", "Our DFT code, HSE06 single point with band energies (24 atoms, 18 k-points, bands at 1 k-point): 85 s on 16 vCPUs (AMD EPYC).", "Our DFT code, r²SCAN single point with band energies (24 atoms, 64 k-points, bands at 4 k-points): 11 s on 16 vCPUs (AMD EPYC).", "Our DFT code, r²SCAN DFPT Γ-point phonons, permittivity and Born charges with their ground state (24 atoms, 30 k-points, further k-points of its own for the field's response): 92 s on 16 vCPUs (AMD EPYC).", "pydefect, finite-size charge corrections, 15 runs: 2 to 3 s each on 4 vCPUs, summing to 37 s.", "Its runs, timed or not, include those on the perfect crystal, and the semilocal search for the defect's structures."]}}